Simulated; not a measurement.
{"formula": "KMnSnCl5", "space_group": "C2/c", "property": "relaxed structure and formation energy", "method": {"name": "r²SCAN+U+rVV10 (U = 1.7 eV on Mn)", "program": "dft", "known_error": "On oxides and halides with a U in our tests, it missed measured formation enthalpies by 0.03 eV per atom and volumes by 2% on average. Its competing phases and elements may have used any of our builds. Put on one zero, their energies agreed within 0.13 meV per atom in nine of ten, but about one magnetic run in fifty ended in another state."}, "notes": ["A learned potential took the relaxation's first steps, and DFT finished it. No distortion of lower symmetry was looked for, except any that an order of spins or orbitals brings, so the crystal may be unstable against one.", "The values with spin–orbit coupling rest on a further run, with no atom moved and the spins started along c. All the others leave it out.", "The hull is built from a list of measured and predicted phases of these elements, in the same method. Most of those were relaxed by a learned potential and then loosely by DFT, which in a few left the potential's cell as it was.", "The energies of the metals with a U, and of O₂, F₂ and Cl₂, each have a shift that is fitted to measured formation enthalpies.", "A label such as Cl1 counts that element's sites, in the structure's order.", "The formation energy is relative to bcc K, Mn's fitted energy, grey Sn and Cl₂'s fitted energy.", "Our list of phases has no other structure of this formula, so none was compared.", "In our tests on five chlorides and bromides, the gap in r²SCAN with a U was up to 1.5 eV too narrow.", "r²SCAN+U+rVV10 can choose the wrong magnetic order, or give one to a crystal that really has none."], "structure": {"cell": {"a": 8.874, "b": 12.182, "c": 9.656, "beta": 112.6}, "sites": [["K", "4e", 0, 0.3548, 0.25], ["Mn", "4e", 0, 0.6828, 0.25], ["Sn", "4a", 0, 0, 0], ["Cl", "4e", 0, 0.1042, 0.25], ["Cl", "8f", 0.1335, 0.2073, 0.6305], ["Cl", "8f", 0.1695, 0.4338, 0.947]], "relaxed_in": "r²SCAN+U+rVV10 (U = 1.7 eV on Mn)", "before_relaxation": {"source": "a calculated one from the Alexandria database", "space_group": "C2/c", "cell": {"a": 9.157, "b": 12.253, "c": 10.113, "beta": 113.39}, "sites": [["K", "4e", 0, 0.3462, 0.25], ["Mn", "4e", 0, 0.6829, 0.25], ["Sn", "4a", 0, 0, 0], ["Cl", "4e", 0, 0.093, 0.25], ["Cl", "8f", 0.1246, 0.2092, 0.6315], ["Cl", "8f", 0.1713, 0.436, 0.9294]]}}, "values": {"formation_energy_eV_per_atom": -1.546, "energy_above_hull_meV_per_atom": 83, "band_gap_eV": 3.29, "gap_is_direct": false, "least_direct_gap_eV": 3.42, "density_g_per_cm3": 2.69, "volume_Å3_per_atom": 30.12, "magnetic_order": "antiferromagnetic", "kind_of_order_is_decided_in_this_method": true, "net_moment_μB_per_formula_unit": 0.0, "formation_energy_with_spin_orbit_eV_per_atom": -1.541, "band_gap_with_spin_orbit_eV": 3.24, "dimensions_of_bonding": 3, "is_polar": false, "nearest_neighbours_Å": {"Mn–Cl": 2.36, "Sn–Cl": 2.73, "K–Cl": 3.05}, "neighbours": {"K": "9 Cl (5 at 3.05 to 3.21 and 4 at 3.85 to 3.89 Å)", "Mn": "4 Cl (2 at 2.36 and 2 at 2.39 Å) [MnCl₄ tetrahedron, angles 103 to 116°]", "Sn": "6 Cl (2 at 2.73, 2 at 2.87 and 2 at 2.89 Å) [SnCl₆ octahedron, angles 81 to 99°]", "Cl1": "2 Sn at 2.73 Å (125° apart) and 1 K at 3.05 Å", "Cl2": "1 Mn at 2.36 Å, 1 Sn at 2.87 Å and 2 K at 3.10 and 3.85 Å", "Cl3": "1 Mn at 2.39 Å, 1 Sn at 2.89 Å and 2 K at 3.21 and 3.89 Å"}, "shortest_distances_of_other_pairs_Å": {"K–Mn": 4.0}, "lowest_mixture_of_other_formulas": [{"formula": "KSn2Cl5", "space_group": "I4/mcm", "share_of_atoms": 0.5, "formation_energy_eV_per_atom": -1.444, "structure_is_from": "the Materials Project"}, {"formula": "KMnCl3", "space_group": "Pnma", "share_of_atoms": 0.312, "formation_energy_eV_per_atom": -1.919, "structure_is_from": "the Materials Project"}, {"formula": "MnCl2", "space_group": "R-3m", "share_of_atoms": 0.188, "formation_energy_eV_per_atom": -1.635, "structure_is_from": "the Materials Project"}], "energy_above_that_mixture_meV_per_atom": 83}, "notes_on_the_results": {"notes": ["Through its 4 Cl, Mn shares corners with 4 Sn. Through its 6 Cl, Sn shares corners with 4 Mn and 2 Sn (Sn–Cl–Sn 125°). That count leaves out K.", "Occupations of the d shells' natural orbitals, out of 1 for each spin, with U = 1.7 eV on Mn: Mn, majority 1.00 × 2, 0.99 × 3 and minority 0.08, 0.07, 0.06, 0.04, 0.03.", "The band gap is indirect, from the zone-boundary point k = (0, 1, 0) to Γ. The least direct gap lies at a point near k = (0, 0.67, 0). Here k is in the reciprocal axes of the conventional cell."]}, "run_times": {"relaxation_and_ground_state": ["The learned potential PET-OMat, first guess at the structure, which DFT may not use (16 atoms): 9 s on 4 vCPUs (Intel Xeon).", "r²SCAN+U+rVV10 single point, 16 runs (spin-polarised): from 6 s (16 atoms, 3×3×3 k-mesh) to 24 s (16 atoms, 84 k-points) on 16 vCPUs, summing to 3.0 min.", "r²SCAN+U+rVV10 relaxation (16 atoms, 3×3×3 k-mesh, spin-polarised, 6 steps): 11 s on 16 vCPUs (AMD EPYC).", "r²SCAN+U+rVV10 single point with band energies, 3 runs (16 atoms, spin-polarised): from 17 s (16 k-points, bands at 10 k-points) to 27 s (84 k-points, bands at 56 k-points) on 16 vCPUs, summing to 63 s.", "r²SCAN+U+rVV10+SOC single point with band energies (16 atoms, 16 k-points, bands at 10 k-points): 43 s on 16 vCPUs (Intel Xeon).", "Together these used 79 vCPU-minutes."]}}